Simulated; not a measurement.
{"formula": "CH6ClNO", "space_group": "Pbcm", "property": "relaxed structure and formation energy", "method": {"name": "r²SCAN+rVV10", "program": "dft", "known_error": "On molecular and organic crystals with hydrogen in our tests, none with a Hubbard U, it put 14 formation energies 0.1 eV per atom below their measured enthalpies, and made volumes 5% too small, on average. Its competing phases and elements may have used any of our builds. Put on one zero, their energies agreed within 0.13 meV per atom in nine of ten, but about one magnetic run in fifty ended in another state."}, "notes": ["The hull is built from a list of measured and predicted phases of these elements, in the same method. Most of those were relaxed by a learned potential and then loosely by DFT, which in a few left the potential's cell as it was.", "The formation energy leaves out zero-point energy, which matters with so much hydrogen, and in our tests those of compounds rich in N–H bonds lay 0.06 to 0.19 eV per atom below their measured enthalpies.", "The cohesive energy is relative to free atoms, and not to free molecules.", "An organic compound can lie far above the hull and still keep, since its bonds change only over high barriers.", "The groups are judged by their atoms' distances, and leave out bonds to metals.", "A label such as H1 counts that element's sites, in the structure's order.", "The formation energy is relative to graphite, H₂ molecules, O₂ molecules, N₂ molecules and Cl₂ molecules.", "Our list of phases has no other structure of this formula, so none was compared.", "In a crystal of molecules, the gap in r²SCAN+rVV10 was typically 35 to 45% narrower than by G₀W₀ in our tests."], "structure": {"cell": {"a": 7.587, "b": 8.61, "c": 5.93}, "sites": [["C", "4d", 0.1677, 0.1172, 0.25], ["H", "4d", 0.1872, 0.7504, 0.25], ["H", "4d", 0.2715, 0.2046, 0.25], ["H", "8e", 0.0872, 0.1257, 0.0987], ["H", "8e", 0.3277, 0.5497, 0.6046], ["O", "4d", 0.1189, 0.8501, 0.25], ["N", "4d", 0.2524, 0.9641, 0.25], ["Cl", "4d", 0.3574, 0.576, 0.25]], "relaxed_in": "r²SCAN+rVV10", "before_relaxation": {"source": "a measured one from the Crystallography Open Database", "space_group": "Pbcm", "cell": {"a": 7.808, "b": 8.711, "c": 6.023}, "sites": [["C", "4d", 0.1739, 0.1127, 0.25], ["H", "4d", 0.184, 0.7651, 0.25], ["H", "4d", 0.2644, 0.19, 0.25], ["H", "8e", 0.1075, 0.121, 0.117], ["H", "8e", 0.3265, 0.5482, 0.634], ["O", "4d", 0.1297, 0.8489, 0.25], ["N", "4d", 0.2586, 0.9624, 0.25], ["Cl", "4d", 0.3578, 0.5721, 0.25]]}}, "values": {"formation_energy_eV_per_atom": -0.442, "energy_above_hull_meV_per_atom": 302, "cohesive_energy_eV_per_atom": 3.51, "band_gap_eV": 5.95, "gap_is_direct": true, "least_direct_gap_eV": 5.95, "density_g_per_cm3": 1.43, "volume_Å3_per_atom": 9.69, "magnetic_order": "none", "covalent_groups_of_non_metals_per_formula_unit": {"CH6NO": 1}, "dimensions_of_bonding": 0, "is_polar": false, "nearest_neighbours_Å": {"H–O": 1.0, "H–N": 1.04, "C–H": 1.09, "H–Cl": 1.98}, "neighbours": {"C": "3 H at 1.09 Å and 1 N at 1.47 Å", "H1": "1 O at 1.00 Å, facing 1 Cl at 1.98 Å (O–H···Cl 170°)", "H2 and H3": "1 C at 1.09 Å", "H4": "1 N at 1.04 Å, facing 1 Cl at 2.13 Å (N–H···Cl 153°)", "O": "1 H at 1.00 Å and 1 N at 1.41 Å", "N": "2 H at 1.04 Å (112° apart), 1 O at 1.41 Å and 1 C at 1.47 Å (O–N–C 108°)", "Cl": "1 H at 1.98 Å"}, "lowest_mixture_of_other_formulas": [{"formula": "NH4Cl", "space_group": "P-43m", "share_of_atoms": 0.6, "formation_energy_eV_per_atom": -0.706, "structure_is_from": "the Materials Project"}, {"formula": "H2O", "space_group": "R-3", "share_of_atoms": 0.3, "formation_energy_eV_per_atom": -1.067, "structure_is_from": "the Materials Project"}, {"formula": "C", "share_of_atoms": 0.1}], "energy_above_that_mixture_meV_per_atom": 302}, "measured": ["Measured at 100 K: a = 7.808 Å, b = 8.711 Å and c = 6.023 Å (Ng, Acta Crystallographica E, 2008; COD 2218556). The relaxed volume is 5.4% smaller. In the measured cell, the relaxed fractional coordinates put every atom but H within 0.09 Å of its measured place, and every H within 0.20 Å. A measured place of H is often rough, above all where it was found with X-rays, which hardly see H and put it too near the atom that it is bonded to.", "Measured: volume 10.24 Å³/atom (100 K, diffraction)."], "notes_on_the_results": {"notes": ["DFT reaches this structure both by itself and after a learned potential has taken the relaxation's first steps. No distortion of lower symmetry was looked for, except any that an order of spins or orbitals brings, so the crystal may be unstable against one.", "Its volume ends 5% smaller than in the measured structure from which it began. The calculation leaves out thermal and zero-point expansion.", "The strongest bonds, judged by their lengths, form separate CH₆ON groups and single Cl atoms, and the shortest contact between those is H–Cl at 1.98 Å. Between atoms other than H it is C–O at 2.96 Å.", "The relaxed crystal is itself among the listed phases, one from the Materials Project, and the Materials Project or the COD lists a sample in its space group.", "No moments survive from a start with parallel spins.", "The band gap is direct, at Γ."]}, "run_times": {"relaxation_and_ground_state": ["The learned potential PET-MAD, first guess at the structure, which DFT may not use (40 atoms): 16 s on 4 vCPUs (AMD EPYC).", "r²SCAN+rVV10 single point, 2 runs (40 atoms, 24 k-points, spin-polarised): 9 to 16 s each on 16 vCPUs (Intel Xeon).", "r²SCAN+rVV10 relaxation, 4 runs (40 atoms): from 14 s (16 k-points, 7 steps) to 34 s (16 k-points, 9 steps) on 16 vCPUs (Intel Xeon), summing to 90 s.", "r²SCAN+rVV10 single point with band energies, 2 runs (40 atoms, 24 k-points): 6 s (bands at 15 k-points) and 13 s (bands at 52 k-points) on 16 vCPUs (Intel Xeon).", "Together these used 37 vCPU-minutes."]}}